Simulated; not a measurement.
{"step": "Si2Cl6* → 2 SiCl3*", "face": "tetragonal MoSi₂(112)", "about": "Part of a network of reactions for the thermal atomic layer deposition of MoSi2 on itself. The slab was cut from the crystal at rev-vdW-DF2's lattice (a = 3.215, c = 7.867 Å), and is 8.3 Å thick, with its lowest 57% of atoms held and Si outermost. In rev-vdW-DF2 it had the lowest surface energy of 19 endings of 9 low-index faces that aren't polar, each in its smallest cell, at chemical potentials midway between those of the film's equilibria with its two neighbouring solids. In rev-vdW-DF2's tests of this slab with Cl, CO and an adatom, a finer k-mesh than the energies' moved an energy of adsorption by up to 0.02 eV (1.8%), a wider cell (where the site was the same) by 0.03 eV (2.3%), and more held layers by 0.09 eV (7.4%), where the percentages are of those energies' mean size. Its outer atoms shift off their symmetric places, in patterns that lie within 0.02 eV a cell of one another. The film is taken to be this form of the crystal, though it may grow in another, or be amorphous.", "method": "Plane-wave PAW DFT in our DFT code. rev-vdW-DF2 made the structures and vibrations, from starts that learned potentials proposed, and r²SCAN+rVV10, optB88-vdW and RPBE are single points on those structures. optB88-vdW is close kin to rev-vdW-DF2, so their agreement shows little, and RPBE has no dispersion, so it binds large fragments too weakly. A star marks what is adsorbed. Each fragment is alone in its cell on a clean face, where a film that grows is crowded and rough. Energies are electronic, with no zero-point energy unless they say so. The slab is Mo24Si60, with its lowest 48 atoms held, in a cell of 1.24 nm² by 27.5 Å, with a dipole correction. Its k-mesh is 2×2 shifted for structures and 3×3 for energies, which are extrapolated from a Gaussian smearing of 0.2 eV. Each energy had a search for lower electronic states. rev-vdW-DF2's also tested for a magnet, and the other methods have spin only where it found one. Wavenumbers are with the slab held still, so by the reduced mass the stretch of a bond to one of its atoms is too low, by up to about half where that atom is much the lighter. Reactants and products are each at their lowest found, and apart, from runs that aren't among those timed here. For a metal complex that any cycle doses, a whole silane, H2, O2, O3 and N2O, that is only among the forms in which it lands from the gas. Free molecules and solids were relaxed in rev-vdW-DF2 too, in cells and meshes of their own, and each method has one cutoff for them and the slab. Atoms count as bonded within 1.22 times the sum of their covalent radii plus 0.1 Å, and hollows of different stacking aren't told apart.", "search": "The learned potential PET-MAD began 36 scans and 80 guesses with the bonds half made, and refined the lowest. Another learned potential climbed from 32 copies of the lowest tops. DFT tried 2 of the lowest paths, and a lower one may exist. Moves between sites and conformers are taken to be faster than the step. One calculator jumped between all these structures, which is the likely cause of any warning on its trajectory's energy.", "known_errors": ["Against 15 barriers of small molecules on Ru, Rh, Ir and NiAl, derived from measurements (three are those of functionals that match molecular beams, one of them RPBE), the mean absolute error was 0.41 eV (46% of the mean size) in rev-vdW-DF2, 0.50 (55%) in r²SCAN+rVV10, 0.35 (39%) in optB88-vdW and 0.16 (18%) in RPBE. On average rev-vdW-DF2 put the 7 from the gas 0.56 eV (77%) too low, the 5 splittings on the surface 0.29 eV (31%) too low and the 3 recombinations 0.28 eV (22%) too high. In rev-vdW-DF2, 29 differences between them of over 0.2 eV (0.87 on average) were 58% off, and 86% had the right sign. So rev-vdW-DF2 missed our pass mark (0.2 eV and 25%, with differences under 50% off and 85% right in sign). RPBE met it. Trends between faces are barely tested. No measured case had a halogen, a precursor or a large ligand, or was on Mo or a silicide.", "A random 162 steps were searched again on PET-MAD alone, about three times as hard and from another seed. In rev-vdW-DF2 its top was over 0.1 eV lower (about 14% of a typical barrier) in 24, and that much higher in 11. Only 10 of the lower ones were converged saddles that lead to the products, and those were at most 0.5 eV lower.", "As a test of the program alone, VASP made r²SCAN+rVV10 single points on the same structures for 1099 steps of smaller fragments without spin. Its barriers differed from our DFT code's by a mean 0.004 eV (0.6% of their mean size), and by at most 0.03."], "outcome": "On the lowest proposed path DFT couldn't converge this step's saddle, so the barrier is only an estimate, which may be too high or too low. The top is no stationary point: DFT relaxed it with its reacting coordinates held where PET-MAD's path was highest, and with springs on any other bond within the adsorbate that was about to part. Its distances from the slab were held too, as a first relaxation slid away from that point or was otherwise unsound. ", "reaction_energy_eV": {"rev-vdW-DF2": -1.7, "r²SCAN+rVV10": -1.85, "optB88-vdW": -1.69, "RPBE": -1.63, "range": "0.22 eV, 13% of their mean size (0.16 eV without RPBE)", "signs": "agree"}, "in_rev-vdW-DF2": {"apart": {"Si2Cl6*": "no bond to the slab", "SiCl3*": "Si to 1 Si"}, "at_the_top": {"bonds_to_the_slab_Å": {"Si2–Si(s)": [2.54]}, "own_bonds_Å": {"Cl1–Si2": 2.17, "Si2–Cl3": 2.23, "Si2–Cl4": 2.09, "Si2–Si5": 2.42, "Si5–Cl6": 2.11, "Si5–Cl7": 2.04, "Si5–Cl8": 2.1}, "bader_charge_e": -0.57, "bader_charges_e": {"Cl1": -0.68, "Si2": 1.85, "Cl3": -0.7, "Cl4": -0.74, "Si5": 1.89, "Cl6": -0.74, "Cl7": -0.71, "Cl8": -0.73}, "work_function_eV": {"clean": 4.58, "with_it": 5.79}, "largest_move_of_a_slab_atom_Å": 0.25, "wavenumbers_cm-1": "34i 13 22 28 39 61 68 77 103 111 114 145 159 174 187 204 238 262 334 391 466 479 503 563", "structure_Å": "Cl1 0.00 0.00 4.62; Si2 0.90 -0.54 2.73; Cl3 0.70 1.61 2.16; Cl4 2.96 -0.80 3.02; Si5 -0.01 -2.70 3.33; Cl6 0.67 -4.39 2.25; Cl7 0.28 -3.32 5.26; Cl8 -2.07 -2.61 2.96; Si(s) 0.95 -0.92 0.21"}}, "notes": ["Si2Cl6* is taken as it lands from the gas, with no full bond from its Si to the slab. A form with one may be much lower, and may be the one in which it lands on another face.", "In RPBE the reactant lies above the free molecule at this structure, so that method's rates here mean little."], "run_times": ["a search for a fragment's poses with the learned potential PET-MAD (92 atoms): 610 s on 16 vCPUs (AMD EPYC).", "a search for a step's saddles with the learned potential PET-MAD (92 atoms): 4,203 s on 16 vCPUs (AMD EPYC).", "rev-vdW-DF2 search for a saddle and its ends in our DFT code, with the learned potential PET-MAD choosing the steps, 2 runs (92 atoms): 603 to 4,163 s each on 16 vCPUs (AMD EPYC).", "rev-vdW-DF2 relaxation of a slab in our DFT code (84 atoms): 23 s on 16 vCPUs (AMD EPYC).", "rev-vdW-DF2 single point on a slab in our DFT code, with a search for lower electronic states, 3 runs (84 to 92 atoms): 18 to 327 s each on 16 vCPUs (AMD EPYC).", "r²SCAN+rVV10 single point on a slab in our DFT code, with a search for lower electronic states, 2 runs (84 to 92 atoms): 121 to 123 s each on 16 vCPUs (AMD EPYC).", "optB88-vdW single point on a slab in our DFT code, with a search for lower electronic states, 2 runs (84 to 92 atoms): 34 to 41 s each on 16 vCPUs (AMD EPYC).", "RPBE single point on a slab in our DFT code, with a search for lower electronic states, 2 runs (84 to 92 atoms): 23 to 41 s each on 16 vCPUs (AMD EPYC).", "searches for saddles and their ends with a learned potential, and not DFT (92 atoms): 14 s on one shared H100.", "rev-vdW-DF2 relaxation of a held top in our DFT code, with the learned potential PET-MAD choosing the steps (92 atoms): 88 s on 16 vCPUs (AMD EPYC).", "rev-vdW-DF2 force constants of an adsorbate by finite differences in our DFT code, 2 runs (92 atoms): 427 to 476 s each on 16 vCPUs (AMD EPYC)."]}